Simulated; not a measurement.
{"material": "amorphous SiO₂/largely crystalline HfO₂ with an oxide layer of 75% Rb and 25% Y", "family": "dipole layers between amorphous silica and largely crystalline hafnia", "design": {"dopant": "Rb", "codopant": "Y", "share": 25}, "added_cations_1e14_per_cm2": {"Rb": 5.44, "Y": 1.81}, "method": "Learned potentials made this structure. NEP89 quenched the two films, and PET-MAD relaxed them, and then, with every mass set to 25 u, melted the middle of the stack at 5000 K, held it at 3200 K for 4.5 ps, cooled it to 1400 K in 9 ps and then to 100 K, and relaxed it. r²SCAN at 500 eV (PAW, Γ point, dipole correction) then relaxed it for up to 12 steps, towards 0.12 eV/Å. Atoms tagged 0 stayed where the potentials put them, and those tagged 2 moved as one body. The undoped stacks' and crystalline oxides' values were calculated beforehand in the DFT code, with the same PAW files. A threshold shift is the vacuum step of a blank, which is the same stack with a layer of HfO₂, less this stack's.", "check_against_measurements": "This method missed its check: for six elements, differences between mean shifts were 0.32 V off, where 0.25 was allowed and predicting no change gives 0.44. That supports a large change's direction, and not its size. The other quantities are unchecked. No measured shift was compared for Rb. Measured with Y alone, in other stacks: −0.14 V for 0.1 nm of its oxide, and −0.22 V for 0.7 nm (Zheng et al., IEEE Transactions on Electron Devices, 2022).", "limits": "There is no silicon channel, gate metal or fixed charge, and the layer was put at the interface by hand. The potentials have no explicit long-range electrostatics. PET-MAD's energies favour large dipoles more than r²SCAN's do, so it probably exaggerates differences between layers. The slab's free faces can set its gap. The melt's height is fixed by an assumed volume for each oxide, which the added thickness mostly repeats.", "note": "This is one small glass. Its step scatters from glass to glass by 0.6 to 1.2 V, depending on the layer, so only the mean of many is a prediction. A state's shares are as the DFT code divides it among the atoms, and another division would give other shares.", "zero_of_the_shifts": "The blank only adds HfO₂ to HfO₂, which should shift nothing, yet its vacuum step lies 0.26 ± 0.05 V from that of the stack with no layer, for an unknown cause. So the zero of these shifts is unsure by about that much, and those from the blank were mostly more negative than the measured ones.", "threshold_shift_of_all_cells_V": {"mean": -1.668, "standard_error": 0.107, "cells": 122, "mean_from_the_stack_with_no_layer": -1.406}, "r2SCAN": {"vacuum_step_hafnia_less_silica_eV": 1.593, "slab_gap_eV": 2.308, "highest_filled_state_shares": {"O": 0.92, "Si": 0.01, "Hf": 0.01, "Rb": 0.0, "Y": 0.06}, "lowest_empty_state_shares": {"O": 0.66, "Si": 0.33, "Hf": 0.0, "Rb": 0.02, "Y": 0.0}, "threshold_shift_V": -3.01, "largest_force_left_eV_per_angstrom": 0.098, "dopants": {"Rb": {"effective_coordination_number": 5.57, "oxygen_bond_angstrom": 2.883, "share_of_its_oxygens_on_Si": 0.78, "share_of_its_oxygens_on_Hf": 0.3}, "Y": {"effective_coordination_number": 4.4, "oxygen_bond_angstrom": 2.203, "share_of_its_oxygens_on_Si": 0.33, "share_of_its_oxygens_on_Hf": 0.67}}, "Si_O_Si_bridges": 44, "oxygens_on_one_Si": 8, "O_O_bonds": 0}, "structure_from_the_learned_potentials": {"cell_angstrom": [10.5, 10.5, 29.0], "elements": "O O O O O O Si O O O O O Si Si O O Si O O Si O O Si Si O O O Si O Si Si O O O O O Si O O O Si O O Si Si Si O Si Si Si Si Si O O Si Si O O O O O Si O O Si O O O O O O O Hf O Hf Hf O Hf Hf Hf O Hf O O O O O O O Hf Hf O Hf Hf O O O O Hf O O O Hf O O O O Hf O O O O O Hf O O O Hf Hf Hf O Hf O O O Hf Hf O O O O O O O O O O Hf Hf O O O Hf O Rb O Rb Rb O Y Y Rb O Rb O O O Rb", "tags": "11011101000011110100001111110101011001101010001011111001111110011000000121112121222212212121211121221121211211122111211112222122112212222121112211111111111111", "positions_angstrom": [[9.4, 5.456, 14.072], [4.07, 2.296, 12.691], [5.738, 10.232, 6.185], [5.297, 0.081, 12.008], [10.02, 0.984, 13.942], [4.695, 1.848, 10.134], [6.43, 6.566, 7.413], [10.275, 6.644, 11.821], [1.25, 0.537, 7.298], [0.655, 1.933, 5.178], [3.642, 8.702, 6.623], [6.142, 5.999, 8.935], [5.467, 6.926, 12.836], [5.297, 7.139, 9.84], [10.075, 1.354, 8.962], [9.277, 2.198, 11.725], [0.728, 7.141, 7.814], [2.262, 1.994, 9.272], [9.621, 7.134, 5.267], [8.644, 1.46, 8.152], [10.139, 5.967, 7.571], [3.02, 0.403, 5.505], [6.358, 9.477, 11.465], [2.832, 2.936, 13.548], [7.691, 10.438, 11.177], [1.315, 2.707, 12.941], [1.474, 8.638, 11.508], [2.698, 6.062, 13.08], [0.461, 9.756, 5.072], [0.099, 1.553, 12.606], [0.999, 1.764, 8.335], [5.178, 6.441, 11.268], [2.16, 6.698, 7.162], [0.892, 7.144, 9.423], [6.653, 2.272, 11.81], [4.944, 6.432, 6.699], [1.363, 0.512, 5.681], [7.833, 2.114, 9.45], [0.738, 0.636, 11.438], [7.773, 0.113, 7.926], [3.519, 0.941, 9.487], [8.379, 9.39, 5.756], [6.313, 5.904, 13.633], [7.14, 9.61, 6.813], [4.124, 10.233, 6.562], [3.674, 7.267, 7.334], [3.925, 7.102, 13.418], [10.28, 2.947, 6.162], [1.088, 7.196, 11.037], [3.275, 1.409, 16.331], [1.974, 10.127, 11.854], [7.935, 1.578, 11.014], [9.871, 8.147, 14.062], [0.056, 8.493, 7.219], [9.87, 8.713, 5.766], [5.13, 1.66, 11.682], [2.293, 10.342, 13.38], [2.301, 6.153, 11.467], [1.383, 6.406, 13.896], [4.618, 0.495, 16.227], [3.146, 4.531, 13.428], [9.252, 5.818, 6.215], [8.962, 2.128, 6.7], [5.979, 8.622, 10.118], [10.269, 6.673, 13.578], [9.746, 4.379, 5.571], [3.961, 7.389, 8.929], [6.796, 8.162, 7.476], [7.65, 5.815, 6.621], [4.055, 0.388, 8.056], [0.745, 3.134, 7.478], [3.047, 10.367, 10.576], [5.17, 6.692, 22.398], [7.104, 7.004, 18.367], [5.259, 0.447, 18.469], [8.693, 5.691, 18.764], [5.169, 2.808, 23.871], [6.92, 8.409, 19.771], [3.419, 4.104, 23.501], [1.561, 0.404, 18.561], [1.67, 2.809, 23.873], [6.921, 9.355, 23.498], [10.42, 0.325, 22.112], [6.919, 2.854, 21.916], [10.37, 6.946, 18.343], [5.172, 8.06, 23.869], [5.169, 0.0, 23.923], [8.971, 10.483, 16.35], [3.418, 2.853, 21.916], [1.627, 5.73, 18.699], [3.42, 9.355, 23.498], [5.194, 9.536, 20.02], [6.917, 4.104, 23.501], [10.383, 3.044, 19.786], [0.039, 9.683, 18.216], [8.659, 4.232, 20.119], [3.42, 0.326, 22.109], [1.671, 4.231, 20.064], [8.668, 6.69, 22.399], [10.423, 8.105, 21.912], [1.665, 9.486, 20.098], [8.656, 1.727, 20.23], [10.42, 9.352, 23.5], [1.74, 1.715, 20.159], [3.421, 5.577, 22.112], [3.43, 9.842, 18.267], [5.108, 1.698, 20.129], [1.669, 6.69, 22.396], [10.383, 1.721, 18.272], [1.836, 0.69, 16.451], [5.201, 4.206, 19.927], [8.67, 8.059, 23.87], [8.669, 0.001, 23.928], [6.941, 3.07, 19.719], [5.038, 6.556, 16.604], [6.999, 4.539, 18.145], [10.42, 2.852, 21.919], [8.688, 0.348, 18.221], [10.412, 8.364, 19.788], [3.455, 3.198, 19.712], [8.657, 9.47, 19.844], [5.171, 1.441, 22.398], [3.421, 8.104, 21.914], [1.669, 5.25, 23.924], [5.169, 5.25, 23.925], [5.224, 5.828, 18.425], [1.67, 1.44, 22.4], [8.671, 2.81, 23.874], [3.374, 4.681, 18.23], [10.408, 4.493, 18.239], [8.666, 5.25, 23.927], [6.918, 5.576, 22.111], [1.633, 6.939, 20.309], [6.923, 8.105, 21.913], [1.669, 8.059, 23.868], [6.922, 0.328, 22.111], [1.67, 10.5, 23.926], [3.419, 8.452, 19.865], [10.419, 4.104, 23.503], [3.188, 7.199, 18.322], [5.142, 6.99, 20.17], [8.705, 6.964, 20.335], [8.672, 1.442, 22.402], [10.417, 5.577, 22.113], [10.237, 3.252, 15.712], [6.792, 9.696, 18.078], [0.68, 4.134, 10.396], [7.93, 4.954, 11.79], [3.099, 2.532, 15.112], [0.377, 9.738, 15.215], [3.67, 8.343, 16.43], [7.696, 7.338, 15.619], [6.317, 8.379, 12.675], [5.637, 4.097, 15.446], [1.758, 8.31, 15.979], [3.481, 1.999, 17.908], [6.94, 1.734, 18.169], [7.069, 0.385, 14.648]]}, "structure_after_r2SCAN": {"cell_angstrom": [10.5, 10.5, 29.0], "elements": "O O O O O O Si O O O O O Si Si O O Si O O Si O O Si Si O O O Si O Si Si O O O O O Si O O O Si O O Si Si Si O Si Si Si Si Si O O Si Si O O O O O Si O O Si O O O O O O O Hf O Hf Hf O Hf Hf Hf O Hf O O O O O O O Hf Hf O Hf Hf O O O O Hf O O O Hf O O O O Hf O O O O O Hf O O O Hf Hf Hf O Hf O O O Hf Hf O O O O O O O O O O Hf Hf O O O Hf O Rb O Rb Rb O Y Y Rb O Rb O O O Rb", "tags": "11011101000011110100001111110101011001101010001011111001111110011000000121112121222212212121211121221121211211122111211112222122112212222121112211111111111111", "positions_angstrom": [[9.294, 5.518, 13.957], [4.122, 2.442, 12.637], [5.738, 10.232, 6.185], [5.26, 0.126, 11.906], [10.071, 0.954, 13.881], [4.671, 1.905, 10.091], [6.43, 6.566, 7.413], [10.17, 6.803, 11.763], [1.25, 0.537, 7.298], [0.655, 1.933, 5.178], [3.642, 8.702, 6.623], [6.142, 5.999, 8.935], [5.344, 6.942, 12.82], [5.291, 7.136, 9.839], [10.074, 1.342, 8.943], [9.284, 2.149, 11.663], [0.728, 7.141, 7.814], [2.26, 2.031, 9.254], [9.621, 7.134, 5.267], [8.644, 1.46, 8.152], [10.139, 5.967, 7.571], [3.02, 0.403, 5.505], [6.318, 9.486, 11.447], [2.762, 2.957, 13.408], [7.664, 10.427, 11.15], [1.283, 2.709, 12.728], [1.594, 8.626, 11.602], [2.565, 6.091, 13.022], [0.461, 9.756, 5.072], [0.111, 1.496, 12.527], [0.999, 1.764, 8.335], [5.118, 6.434, 11.248], [2.16, 6.698, 7.162], [0.866, 7.247, 9.41], [6.656, 2.289, 11.766], [4.944, 6.432, 6.699], [1.363, 0.512, 5.681], [7.825, 2.12, 9.426], [0.722, 0.536, 11.377], [7.773, 0.113, 7.926], [3.514, 0.977, 9.456], [8.379, 9.39, 5.756], [6.18, 5.916, 13.617], [7.14, 9.61, 6.813], [4.124, 10.233, 6.562], [3.674, 7.267, 7.334], [3.791, 7.136, 13.33], [10.28, 2.947, 6.162], [1.038, 7.27, 11.036], [2.952, 1.495, 16.193], [2.061, 10.158, 11.787], [7.924, 1.559, 10.995], [9.669, 8.22, 14.031], [0.056, 8.493, 7.219], [9.87, 8.713, 5.766], [5.122, 1.716, 11.636], [2.618, 10.61, 13.169], [2.177, 6.135, 11.405], [1.256, 6.489, 13.822], [4.263, 0.545, 16.101], [3.012, 4.568, 13.34], [9.252, 5.818, 6.215], [8.962, 2.128, 6.7], [5.988, 8.608, 10.102], [10.136, 6.78, 13.533], [9.746, 4.379, 5.571], [3.961, 7.389, 8.929], [6.796, 8.162, 7.476], [7.65, 5.815, 6.621], [4.055, 0.388, 8.056], [0.745, 3.134, 7.478], [3.026, 10.322, 10.423], [4.793, 6.954, 22.194], [6.707, 7.221, 18.188], [4.879, 0.65, 18.346], [8.312, 5.91, 18.568], [4.793, 3.07, 23.667], [6.551, 8.632, 19.593], [3.043, 4.366, 23.297], [1.193, 0.624, 18.418], [1.293, 3.071, 23.669], [6.544, 9.617, 23.294], [10.043, 0.587, 21.908], [6.543, 3.116, 21.712], [9.979, 7.173, 18.11], [4.796, 8.322, 23.665], [4.793, 0.262, 23.719], [8.489, 10.748, 16.204], [3.041, 3.115, 21.712], [1.257, 5.96, 18.473], [3.043, 9.617, 23.294], [4.818, 9.778, 19.872], [6.541, 4.366, 23.297], [10.012, 3.295, 19.588], [-0.316, 9.886, 17.95], [8.286, 4.478, 19.929], [3.043, 0.588, 21.905], [1.295, 4.493, 19.857], [8.291, 6.952, 22.195], [10.047, 8.367, 21.708], [1.259, 9.734, 19.918], [8.268, 1.976, 19.998], [10.044, 9.614, 23.296], [1.383, 1.978, 19.958], [3.044, 5.839, 21.908], [3.042, 10.047, 18.122], [4.731, 1.966, 19.943], [1.293, 6.952, 22.192], [10.025, 1.93, 18.102], [1.488, 0.837, 16.285], [4.81, 4.475, 19.702], [8.294, 8.321, 23.666], [8.293, 0.263, 23.724], [6.554, 3.325, 19.52], [4.699, 6.771, 16.381], [6.638, 4.754, 17.944], [10.044, 3.114, 21.715], [8.277, 0.612, 18.103], [10.036, 8.581, 19.574], [3.074, 3.44, 19.516], [8.306, 9.715, 19.65], [4.794, 1.703, 22.194], [3.044, 8.366, 21.71], [1.293, 5.512, 23.72], [4.793, 5.512, 23.721], [4.817, 6.088, 18.242], [1.293, 1.702, 22.196], [8.294, 3.072, 23.669], [2.975, 4.864, 17.983], [10.033, 4.708, 18.031], [8.29, 5.512, 23.723], [6.542, 5.838, 21.907], [1.256, 7.194, 20.071], [6.547, 8.367, 21.709], [1.293, 8.321, 23.664], [6.546, 0.59, 21.906], [1.294, 10.762, 23.722], [3.042, 8.676, 19.685], [10.042, 4.366, 23.298], [2.911, 7.378, 18.159], [4.78, 7.249, 19.985], [8.337, 7.215, 20.117], [8.295, 1.704, 22.198], [10.041, 5.839, 21.909], [10.124, 3.341, 15.569], [6.419, 9.92, 17.933], [0.496, 4.191, 10.401], [7.824, 4.98, 11.815], [2.9, 2.612, 14.981], [-0.102, 9.808, 15.426], [3.344, 8.544, 16.254], [7.382, 7.552, 15.509], [6.186, 8.404, 12.664], [5.328, 4.216, 15.466], [1.423, 8.405, 15.888], [3.144, 2.158, 17.721], [6.538, 1.962, 17.979], [6.554, 0.669, 14.629]]}, "run_times": ["melt and quench of 2 cells with the learned potential PET-MAD, 64 runs (158 atoms): 3,027 to 5,849 s each on 4 vCPUs (AMD EPYC).", "r²SCAN relaxation, 123 runs (158 atoms): 144 to 1,060 s each on 16 vCPUs (AMD EPYC, Intel Xeon).", "HSE06 single point, 4 runs (158 atoms): 428 to 952 s each on 16 vCPUs (AMD EPYC, Intel Xeon)."]}